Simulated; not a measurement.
{"formula": "Ba3ZnRu2O9", "space_group": "P6_3/mmc", "property": "surface energy and band edges", "of": {"face": "(0 0 0 1)", "termination": "half a plane of Zn, with 3 O at 1.19 Å beneath it as cut"}, "method": {"name": "r²SCAN on a slab, with HSE06 for the band edges that are marked so", "program": "dft", "known_error": "Magnets with a gap are untested, and on ten faces of other crystals ionisation energies were on average 0.8 eV too low in r²SCAN and 0.4 eV off in HSE06, and up to 1.7 and 1.1 too low."}, "notes": ["The slab was started in the crystal's magnetic order, and no other was tried at the face.", "The band edges are the crystal's own, and leave out the face's states in the gap.", "The moments are sizes, for each element's outermost atoms, however deep those lie. Each is within a sphere whose radius is about 0.4 of its atom's shortest bond, so a change in that bond at the face changes the value by that alone.", "The cut leaves half of one plane on each side, and a face that ends in a whole plane can have very different values.", "The cut breaks 20.7 Ba–O (2.95 Å) and 10.4 Zn–O (2.09 Å) bonds per nm², for the two new faces together.", "The slab's atoms weren't shaken in DFT, so any distortion that orders the orbitals at the face may have been missed. In our tests with a U on six faces whose ions have a choice of orbitals, shaking lowered two surface energies, by 12 and 23%.", "The slab is bare and stoichiometric. A learned potential (PET-OMat) chose its cut and starting positions, from which r²SCAN relaxed it, with its middle held. A reconstruction may have been missed.", "The remaining notes are on the crystal's structure and ground state.", "r²SCAN can choose the wrong magnetic order, or give one to a crystal that really has none."], "caution": "The crystal's structure or ground state is in some doubt; see the notes after the results.", "structure": {"cell": {"a": 5.779, "c": 14.187}, "sites": [["Ba", "2b", 0, 0, 0.25], ["Ba", "4f", "1/3", "2/3", 0.0898], ["Zn", "2a", 0, 0, 0], ["Ru", "4f", "1/3", "2/3", 0.654], ["O", "6h", 0.5164, 0.0328, 0.25], ["O", "12k", 0.1716, 0.3432, 0.5838]], "relaxed_in": "r²SCAN", "starting_structure": "a calculated one from the Materials Project", "slab": {"atoms": 120, "thickness_A": 28.4, "surface_cell": {"a": 5.78, "b": 10.01, "gamma": 90.0}}}, "values": {"surface_energy_J_per_m2": 0.97, "ionisation_energy_eV": 4.61, "electron_affinity_eV": 3.2, "ionisation_energy_hse06_eV": 5.55, "electron_affinity_hse06_eV": 2.84, "gap_at_face_eV": 0.91, "filled_surface_states_above_valence_top_eV": 0.5, "tensile_surface_stress_averaged_over_directions_N_per_m": -0.7, "outer_atoms_move_out_from_slab_middle_A": {"Zn": -0.59}, "moment_within_spheres_of_topmost_atoms_μB": {"Ru": 1.31}, "their_moment_within_spheres_in_the_crystal_μB": {"Ru": 1.41}}, "ground_state": {"method": "r²SCAN", "program": "dft", "energy_above_hull_meV_per_atom": 0, "magnetic_order": "antiferromagnetic"}, "notes_on_the_results": {"notes": ["The remaining notes are on the crystal's structure and ground state.", "Without a U, the gap in r²SCAN of a compound with moments on an open d shell can be several times too narrow.", "The ground state leaves out spin–orbit coupling, which is strong on Ru, and can change or remove the moments, and with them the order and any gap."]}, "run_times": {"this_property": ["The learned potential PET-OMat, first guess at the structure, which DFT may not use (30 atoms): 14 s on 4 vCPUs (AMD EPYC).", "The learned potential PET-OMat, screening and relaxations of candidate slabs, 4 runs: from 64 s (at most 96 atoms, 1 face) to 11 min (at most 200 atoms, 9 faces) on 16 vCPUs, summing to 18 min.", "r²SCAN relaxation in a fixed cell, 6 runs (spin-polarised, cell with vacuum): from 68 s (60 atoms, 6 k-points, 7 steps) to 13 min (90 atoms, 21 k-points, 7 steps) on 16 vCPUs, summing to 39 min.", "r²SCAN relaxation in a fixed cell (150 atoms, 21 k-points, spin-polarised, cell with vacuum, 7 steps): 26 min on 32 vCPUs (Intel Xeon).", "r²SCAN single point, 16 runs (spin-polarised): from 36 s (60 atoms, 6 k-points, cell with vacuum) to 13 min (90 atoms, 40 k-points, cell with vacuum) on 16 vCPUs, summing to 62 min.", "r²SCAN single point, 2 runs (30 atoms, spin-polarised): 42 s (32 k-points) and 2.5 min (48 k-points) on 4 vCPUs (Intel Xeon).", "r²SCAN single point, 3 runs (150 atoms, 40 k-points, spin-polarised, cell with vacuum): 18 to 37 min each on 32 vCPUs (Intel Xeon), summing to 86 min.", "r²SCAN single point with band energies, 2 runs (120 atoms, bands at 18 k-points, spin-polarised, cell with vacuum): 5.9 min (15 k-points) and 11 min (10 k-points) on 16 vCPUs.", "r²SCAN single point with band energies (30 atoms, 32 k-points, bands at 1 k-point, spin-polarised): 52 s on 4 vCPUs (Intel Xeon).", "HSE06 single point (30 atoms, 32 k-points, spin-polarised): 57 s on 16 vCPUs (AMD EPYC).", "HSE06 single point, 2 runs (6 k-points, spin-polarised, cell with vacuum): 5.2 min (60 atoms) and 21 min (90 atoms) on 16 vCPUs (Intel Xeon).", "HSE06 single point (90 atoms, 8 k-points, spin-polarised, cell with vacuum): 14 min on 32 vCPUs (AMD EPYC).", "Together these used 111 vCPU-hours.", "These runs were for 5 cuts of its faces together."]}}